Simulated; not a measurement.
{"formula": "GaAlO3", "space_group": "Pna2_1", "property": "self-trapping of a carrier as a small polaron", "of": {"carrier": "electron"}, "method": {"name": "r²SCAN supercell at one k-point, searched from several distortions in PBEsol, with the carrier's self-interaction avoided by taking its energy from an orbital of the distorted, neutral cell and its forces from a run with a twentieth of it, and corrected for the cell's size", "program": "VASP 6.6.1, with our DFT code for the permittivities, and pydefect 0.10.1 for the correction", "known_error": "In 34 cases in oxides and halides, of which only three were free holes, it agreed with measurement on whether a carrier traps itself."}, "notes": ["A starting distortion around a single atom was calculated for Ga, and for no other element.", "Only a few of the crystal's bonds and sites were distorted, so a trap elsewhere isn't ruled out.", "The remaining notes are on the crystal's structure and ground state.", "The gap in r²SCAN is typically 20 to 30% too narrow, by our tests."], "caution": "Some of these results are doubtful; see the notes after them.", "values": {"trapping_energy_eV": 0.0}, "structure": {"cell": {"a": 4.94, "b": 8.513, "c": 9.063}, "sites": [["Ga", "4a", 0.1811, 0.1495, 0], ["Ga", "4a", 0.1848, 0.8421, 0.1862], ["Al", "4a", 0.1787, 0.4659, 0.2016], ["Al", "4a", 0.1888, 0.1576, 0.4093], ["O", "4a", 0.0175, 0.6793, 0.0592], ["O", "4a", 0.0301, 0.3359, 0.0597], ["O", "4a", 0.0372, 0.0126, 0.5605], ["O", "4a", 0.1491, 0.8308, 0.8223], ["O", "4a", 0.1511, 0.5073, 0.7909], ["O", "4a", 0.1685, 0.155, 0.7954]], "relaxed_in": "r²SCAN", "starting_structure": "a calculated one from the Materials Project"}, "ground_state": {"method": "r²SCAN", "program": "our DFT code", "energy_above_hull_meV_per_atom": 30, "magnetic_order": "none"}, "notes_on_the_results": {"notes": ["The supercell has 80 atoms, and its images lie 9.8 Å apart. In that cell, at one mean-value k-point, away from Γ, VASP relaxed three starting distortions with PBEsol, and then with r²SCAN the lowest that stayed localised and the likeliest that didn't. In r²SCAN, at that k-point, the undistorted cell's lowest empty orbital is 55% on O, 40% on Ga and 6% on Al, counting only what lies within spheres about the atoms, which would miss much of it if it is s-like.", "No self-trapped electron was found. Held on a single Ga (one with 4 O neighbours), it costs 0.52 eV more than a free electron at the conduction-band bottom, and is on the verge of spreading out. So the trapping energy is given as 0. A large polaron, wider than the cell, isn't ruled out.", "Another form of this crystal is 3 meV per atom lower, so this one may be unstable to a distortion that this supercell can't hold."]}, "run_times": {"this_property": ["Our DFT code, r²SCAN single point (40 atoms, 24 k-points): 20 s on 4 vCPUs (AMD EPYC).", "Our DFT code, r²SCAN DFPT Γ-point phonons, permittivity and Born charges with their ground state (40 atoms, 24 k-points, further k-points of its own for the field's response): 2.5 min on 16 vCPUs (AMD EPYC).", "pydefect, finite-size charge corrections, 4 runs: 3 to 5 s each on 4 vCPUs (AMD EPYC), summing to 16 s."]}}